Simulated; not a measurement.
{"formula": "Y4Ni3Pd", "space_group": "Pm", "property": "Bader charges", "method": {"name": "r²SCAN, with Bader's analysis of the density", "program": "our DFT code", "known_error": "In our tests on over 100 crystals, our DFT code's and VASP's mean charges of an element differed by 0.01 e in the median, and by about 0.3 e at most, in perchlorates, where our DFT code's match a calculation with all the electrons."}, "notes": ["Sites are numbered by element in the order of the structure's list, and are given only where an element's atoms differ by 0.05 e or more.", "A Bader charge is not an oxidation state: in a salt it's usually smaller, and in an alloy it also counts how the atoms share the space.", "Our own script averages the atoms' charges, and gives any maximum of the density on a bond between two like atoms of a non-metal or metalloid to those atoms.", "Electrons between the atoms, as in an electride, count as an atom's unless the density has a maximum there."], "structure": {"cell": {"a": 5.505, "b": 4.211, "c": 7.131, "beta": 90.02}, "sites": [["Y", "1a", 0, 0, 0], ["Y", "1a", 0.2348, 0, 0.5148], ["Y", "1b", 0.5016, 0.5, 0.1438], ["Y", "1b", 0.7268, 0.5, 0.6473], ["Ni", "1a", 0.4869, 0, 0.8631], ["Ni", "1a", 0.7261, 0, 0.3685], ["Ni", "1b", 0.2466, 0.5, 0.7953], ["Pd", "1b", 0.0006, 0.5, 0.2881]], "relaxed_in": "r²SCAN", "starting_structure": "a calculated one from the Open Quantum Materials Database"}, "values": {"mean_charges_e": {"Y": 1.53, "Ni": -1.47, "Pd": -1.71}, "charges_of_unlike_sites_e": {"Ni1": -1.52, "Ni2": -1.39, "Ni3": -1.5}, "mean_basin_volumes_Å3": {"Y": 16.8, "Ni": 23.5, "Pd": 27.5}}, "ground_state": {"method": "r²SCAN", "program": "our DFT code", "energy_above_hull_meV_per_atom": 13, "magnetic_order": "none"}, "run_times": {"this_property": ["Our DFT code, r²SCAN single point with Bader charges (8 atoms, 540 k-points): 24 s on 16 vCPUs (AMD EPYC)."]}}